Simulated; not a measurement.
{"formula": "KNaZrSe3", "space_group": "C2/c", "property": "refractive index and optical absorption", "method": {"name": "r²SCAN+rVV10 by independent particles, moved to HSE06's gap, without excitons, local fields, phonons or spin–orbit coupling", "program": "dft", "known_error": "In our tests on 54 crystals with direct gaps over 1.2 eV, it missed the refractive index measured below the gap by 3% on average, while Abbe numbers were about a quarter too high, and absorption near the edge was often only half the measured."}, "notes": ["The onsets share the error of HSE06's gap. In our tests on 150 semiconductors to which it gave 1 to 4 eV, HSE06 missed the measured gap by 0.3 eV on average, and was up to about 1 eV too narrow in ionic ones.", "The remaining notes are on the crystal's structure and ground state.", "The gap in r²SCAN+rVV10 is typically 20 to 30% too narrow, by our tests."], "structure": {"cell": {"a": 7.192, "b": 14.311, "c": 7.015, "beta": 104}, "sites": [["K", "4e", 0, 0.2512, 0.25], ["Na", "4e", 0, 0.5772, 0.25], ["Zr", "4e", 0, 0.9459, 0.25], ["Se", "4e", 0, 0.7717, 0.25], ["Se", "8f", 0.2373, 0.0487, 0.5033]], "relaxed_in": "r²SCAN+rVV10", "starting_structure": "a calculated one from the Alexandria database"}, "values": {"refractive_index_at_long_wavelengths": 2.32, "electronic_permittivity": 5.36, "refractive_index_at_589_nm": 2.59, "refractive_index_at_589_nm_by_polarisation": {"at 27° from a": 2.36, "along b": 2.65, "at 13° from c": 2.73}, "birefringence_at_long_wavelengths": 0.223, "birefringence_at_589_nm": 0.369, "abbe_number": null, "onset_of_direct_absorption_at_1_per_μm_eV": 2.47, "onset_above_band_gap_eV": 0.28, "onset_of_direct_absorption_at_10_per_μm_eV": 2.77, "direct_absorption_at_589_nm_per_μm": 0, "efficiency_of_an_ideal_solar_cell_0.5_μm_thick_by_direct_absorption_percent": 11.6}, "ground_state": {"method": "r²SCAN+rVV10", "program": "dft", "energy_above_hull_meV_per_atom": 59, "magnetic_order": "none"}, "notes_on_the_results": {"notes": ["Every transition is moved up by 0.51 eV, which makes the least direct gap 2.43 eV, as in HSE06. The band gap in HSE06 is 2.19 eV, and without phonons nothing is absorbed between the two.", "The transition across r²SCAN+rVV10's least direct gap, at Γ, is weak: its Kane energy 2|p|²/m is 0.58 eV, as a mean over polarisations. The first transition at that point whose mean Kane energy is 1 eV or more lies 0.60 eV higher.", "Some polarisation reaches 1 per μm at 2.43 eV, and at 2.67 eV all of them do, a spread of 0.24 eV. The first polarisation lies at 38° from c and the last along b, 90° apart.", "Up to 9 eV, the mean ε₂, smoothed by 0.1 eV, has peaks of 4.7 at 3.0 eV, 5.6 at 4.2 eV, 5.4 at 5.8 eV and 5.6 at 6.7 eV.", "The mean index rises by 0.4528 from 656 to 486 nm, for an Abbe number of 3.5, which doesn't count, since the crystal absorbs at or near those wavelengths.", "Sunlight (AM1.5G) offers 10.9 mA/cm² above the band gap of 2.19 eV, of which a film 500 nm thick on a mirror, with no reflection at its front, absorbs 6.7 by direct transitions. With only the radiative loss of a perfect absorber with that gap, a film's efficiency would be 11.6%."]}, "run_times": {"this_property": ["HSE06 single point with band energies (12 atoms, 30 k-points, bands at 6 k-points): 41 s on 16 vCPUs (Intel Xeon).", "r²SCAN+rVV10 single point with independent-particle optics (12 atoms, 60 k-points, 150 bands, k·p interpolation between the k-points): 1.9 min on 4 vCPUs (Intel Xeon).", "r²SCAN+rVV10 single point with independent-particle optics (12 atoms, 60 k-points, 1 k-point for the optics, 33 empty bands): 48 s on 4 vCPUs (Intel Xeon).", "Together these used 22 vCPU-minutes."]}}